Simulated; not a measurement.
{"material": "amorphous Ge₃₀Sb₁₀Se₆₀", "nominal_atomic_percent": {"Ge": 30.0, "Sb": 10.0, "Se": 60.0}, "how_its_cells_were_made": "A learned potential (a NEP) cooled 6 melts of about 100 atoms (starting temperature 1200 K) at 0.7 K/ps, under 0.3 GPa, and another, PET-MAD, annealed them. VASP, in r²SCAN+rVV10 without spin, then relaxed each glass's atoms and volume at 0 K. The melts were cooled under a load, which was chosen to bring six trial glasses near their measured densities. So fast a quench leaves more disorder than a real glass has, and the composition may really crystallise or unmix.", "cell": "Number 6 of 6. One cell's values scatter about the glass's.", "atoms_in_the_cell": {"Ge": 30, "Sb": 10, "Se": 60}, "structure": {"method": "A learned potential's quench, last relaxed in r²SCAN+rVV10 by our DFT code.", "cubic_cell_side_angstrom": 14.306, "positions_angstrom": {"Ge": [[11.48, 4.99, 13.96], [9.67, 12.57, 7.1], [12.57, 11.16, 13.78], [2.7, 11.43, 12.28], [5.31, 9.71, 11.52], [2.14, 12.73, 7.85], [10.78, 0.35, 12.97], [13.77, 6.45, 7.79], [0.93, 12.75, 4.34], [10.09, 6.5, 6.43], [8.43, 13.47, 10.59], [10.18, 10.2, 2.04], [11.03, 0.51, 4.32], [6.7, 9.93, 0.54], [0.84, 4.3, 12.44], [3.89, 2.65, 5.85], [3.93, 4.23, 9.29], [10.4, 12.23, 13.32], [12.1, 3.34, 6.02], [4.25, 9.32, 3.61], [1.15, 7.67, 4.56], [4.28, 1.32, 0.14], [4.13, 6.08, 5.86], [1.22, 1.84, 8.75], [7.29, 5.16, 9.19], [4.77, 4.49, 13.03], [1.42, 13.36, 0.75], [0.8, 12.69, 10.92], [5.77, 1.42, 2.87], [3.73, 12.7, 4.77]], "Sb": [[13.1, 1.73, 12.17], [8.57, 2.67, 0.62], [7.8, 7.69, 3.66], [11.25, 5.87, 10.42], [14.06, 4.59, 3.43], [12.4, 10.68, 5.1], [5.79, 5.91, 2.31], [7.56, 1.4, 8.13], [8.37, 9.18, 8.94], [14.01, 7.73, 13.28]], "Se": [[9.13, 11.36, 11.47], [11.8, 7.92, 7.13], [1.91, 9.62, 3.46], [5.74, 4.42, 5.51], [1.01, 8.19, 6.83], [14.24, 4.39, 6.25], [8.18, 3.05, 10.0], [2.25, 3.22, 10.63], [12.57, 12.86, 3.73], [4.8, 8.27, 1.5], [7.98, 7.38, 7.04], [9.27, 12.18, 1.12], [9.94, 10.08, 4.38], [9.72, 6.02, 4.14], [6.66, 5.35, 14.23], [13.58, 4.64, 0.55], [2.38, 11.25, 0.43], [8.5, 0.71, 12.36], [5.53, 11.26, 3.68], [13.62, 10.01, 12.0], [13.43, 13.31, 0.05], [0.4, 6.43, 11.2], [8.78, 6.38, 10.84], [4.99, 8.28, 5.64], [5.1, 11.99, 12.1], [13.42, 7.11, 3.5], [3.05, 9.06, 11.82], [6.34, 13.89, 9.6], [12.09, 1.08, 6.53], [4.73, 2.23, 8.23], [1.46, 0.28, 2.74], [2.95, 5.93, 7.95], [4.1, 11.79, 6.99], [1.16, 14.26, 6.32], [11.39, 7.2, 12.88], [5.33, 0.62, 5.09], [9.69, 4.98, 1.14], [11.83, 11.69, 7.42], [12.42, 9.71, 1.37], [9.92, 14.29, 8.89], [7.8, 11.18, 7.38], [5.16, 5.58, 10.89], [10.85, 1.4, 0.81], [5.79, 8.99, 9.29], [0.82, 11.14, 8.97], [8.74, 8.41, 1.26], [2.68, 4.96, 14.01], [13.21, 1.58, 9.66], [2.63, 5.86, 4.02], [5.37, 2.24, 12.56], [2.28, 0.58, 13.43], [6.92, 8.6, 12.79], [2.55, 14.15, 9.75], [4.08, 2.85, 1.98], [11.72, 3.54, 3.69], [11.09, 3.62, 12.01], [8.99, 13.71, 5.2], [5.69, 14.03, 1.2], [7.87, 2.51, 3.13], [10.42, 4.35, 7.46]]}}, "density": {"method": "The volume that VASP's r²SCAN+rVV10 gave after the learned potential's quench.", "known_error": "It was about 4% under the measured density in 32 chalcogenide glasses and films.", "g_per_cm3": 4.61}, "thermal_conductivity": {"method": "Calculated by the harmonic theory of Allen and Feldman, in r²SCAN+rVV10 without spin, by our plane-wave PAW DFT code. That relaxed the cell's atoms again at its volume, to 0.003 eV/Å, and found its force constants by perturbation theory, at 300 eV and Γ. They were interpolated to 4×4×4 wavevectors, with the long-ranged forces of the Born charges. A mode's diffusivity sums its couplings to the others by the heat flux, and we gave that sum's delta function a Gaussian's standard deviation of 0.38 meV, which is four spacings of the lower half of the modes. The modes have Bose–Einstein statistics, and the structure is frozen at every temperature. Anharmonicity, the long free paths of sound waves, any electrons' heat and a film's interfaces are left out.", "known_error": "It usually reads low, and it failed its check on changes. For about 35 chalcogenide glasses and films at room temperature, it gave a median of about 0.75 of the measured value, and 0.6 to 1.15 for eight in ten. Most bulk selenides read about 0.7, as did Ge₂Sb₂Te₅, the best-measured film, while one laboratory's films and two Te-rich glasses mostly read high. It followed the changes among bulk Ge–Ga–Se glasses, but among like tellurides it did worse than assuming none. Other temperatures are unchecked, and many such glasses soften or crystallise below 600 K.", "at_300_k_w_per_m_k": 0.17, "along_x_y_and_z_at_300_k_w_per_m_k": [0.167, 0.166, 0.176], "by_temperature_w_per_m_k": {"100 K": 0.152, "150 K": 0.162, "200 K": 0.166, "250 K": 0.168, "300 K": 0.17, "400 K": 0.171, "500 K": 0.172, "600 K": 0.172}}, "dielectric_response": {"method": "Perturbation theory in r²SCAN+rVV10 by our DFT code, on one shifted k-point, with the ions' part from the harmonic modes at Γ. One soft mode can dominate that part in a cell.", "known_error": "These weren't checked against measurements, and defect levels in a quenched cell's gap can inflate them. In 99 chalcogenide cells the electronic constant was a median 6% above that of a method in VASP, and the static one 9%. In this cell, the program warned that the k-points may be too few for this response.", "electronic_dielectric_constant": 8.43, "static_dielectric_constant": 15.8, "mean_born_charges_e": {"Ge": 2.33, "Sb": 2.86, "Se": -1.64}}, "run_times": ["r²SCAN+rVV10 relaxation, perturbation theory with a field and Allen–Feldman sums in our DFT code (100 atoms): 1,025 s on 16 vCPUs (AMD EPYC)."]}